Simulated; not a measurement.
{"formula": "SrTeCl6", "space_group": "R-3", "property": "Bader charges", "method": {"name": "r²SCAN+rVV10, with Bader's analysis of the density", "program": "our DFT code", "known_error": "In our tests on over 100 crystals, our DFT code's and VASP's mean charges of an element differed by 0.01 e in the median, and by about 0.3 e at most, in perchlorates, where our DFT code's match a calculation with all the electrons."}, "notes": ["A Bader charge is not an oxidation state: in a salt it's usually smaller, and in an alloy it also counts how the atoms share the space.", "Our own script averages the atoms' charges, and gives any maximum of the density on a bond between two like atoms of a non-metal or metalloid to those atoms.", "The values leave out spin–orbit coupling.", "The remaining notes are on the crystal's structure and ground state.", "The gap of a halide in r²SCAN+rVV10 is typically 25 to 35% too narrow, by our tests.", "With spin–orbit coupling a gap in r²SCAN+rVV10 is usually too narrow, so it needn't be nearer the real one than the gap without."], "structure": {"cell": {"a": 6.564, "c": 18.426}, "sites": [["Sr", "3a", 0, 0, 0], ["Te", "3b", 0, 0, 0.5], ["Cl", "18f", -0.0026, 0.3668, 0.0879]], "relaxed_in": "r²SCAN+rVV10", "starting_structure": "a calculated one from the Alexandria database"}, "values": {"mean_charges_e": {"Sr": 1.65, "Te": 1.88, "Cl": -0.59}, "mean_basin_volumes_Å3": {"Sr": 19.4, "Te": 17.0, "Cl": 32.0}}, "ground_state": {"method": "r²SCAN+rVV10", "program": "our DFT code", "energy_above_hull_meV_per_atom": 67, "magnetic_order": "none"}, "run_times": {"this_property": ["Our DFT code, r²SCAN+rVV10 single point with Bader charges (8 atoms, 196 k-points): 12 s on 4 vCPUs (AMD EPYC)."]}}